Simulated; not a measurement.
{"formula": "V2Pd8Zn", "space_group": "C2/m", "property": "orbital make-up of the electronic states", "method": {"name": "r²SCAN, with Löwdin's projections of the states", "program": "our DFT code", "known_error": "In our tests on 61 crystals, our DFT code and VASP agreed within 0.05 eV on a centre and 1 point on a share nine times in ten, but another choice of orbitals often changes a share by 10 to 60% of itself, and typically moves a centre by 0.1 eV, or by 0.3 for an early metal's d and 0.7 for a metal's p."}, "notes": ["Our DFT code projects the states on free atoms' orbitals, made orthogonal by Löwdin's method, and our own script averages over energy, so counts and shares are approximate.", "A shell's centre is the mean energy of the middle 80% of its filled states, over all its element's atoms, and its marks are the means around their 10% and 90% points. Its count includes its share of the bonds, so a formally empty shell has one too.", "In our tests against measurement (in arXiv:1505.05245 and arXiv:2007.11150), r²SCAN put the d states of Zn and Cd 1.6 to 3.2 eV too high.", "Energies are from the Fermi level, and states are counted down to −12 eV, or −17 for V 3d and Zn 3d. A shell may have gaps between its marks, so its centre is a mean and needn't be a level. Weight in a distant band can pull a mark far out, and the centre too.", "Densities of states are of both spins, and are converged to about 5%, except beside narrow peaks and in dips. Those at the Fermi level are averaged over about 0.1 eV, so beside a steep edge they take in its tail.", "The rest of the states lies in shells that aren't named, such as most elements' outer s, or in no orbital, as between the atoms. Most metals' empty p shells aren't projected on, so their neighbours' counts and shares take in part of that weight.", "The remaining notes are on the crystal's structure and ground state.", "r²SCAN can give a metal moments that are too large, or that the real one lacks, and can choose the wrong order."], "structure": {"cell": {"a": 13.846, "b": 3.926, "c": 6.105, "beta": 104.96}, "sites": [["V", "4i", 0.2749, 0, 0.3529], ["Pd", "4i", 0.0975, 0, 0.4605], ["Pd", "4i", 0.1797, 0, 0.9178], ["Pd", "4i", 0.3553, 0, 0.8001], ["Pd", "4i", 0.4556, 0, 0.2671], ["Zn", "2a", 0, 0, 0]], "relaxed_in": "r²SCAN", "starting_structure": "a calculated one from the Alexandria database"}, "values": {"filled_shells": {"V 3d": {"electrons_per_atom": 3.7, "centre_eV": -2.04, "lower_mark_eV": -4.7, "upper_mark_eV": -0.2}, "Pd 4d": {"electrons_per_atom": 9.3, "centre_eV": -3.06, "lower_mark_eV": -4.9, "upper_mark_eV": -1.1}, "Zn 3d": {"electrons_per_atom": 10.0, "centre_eV": -7.13, "lower_mark_eV": -7.2, "upper_mark_eV": -6.5}}, "states_at_the_fermi_level_per_eV_per_atom": 0.7, "mean_states_per_eV_per_atom_in_ranges_from_the_fermi_level": {"−1.5 to 0 eV": 1.03, "−0.3 to 0 eV": 0.73, "0 to 0.3 eV": 0.76, "0 to 1.5 eV": 0.71}, "shares_at_the_fermi_level_percent": {"V 3d": 43, "Pd 4d": 38, "the rest": 19}, "states_at_the_fermi_level_per_eV_per_atom_of_its_element": {"V 3d": 1.67, "Pd 4d": 0.37, "Zn 3d": 0.01}}, "ground_state": {"method": "r²SCAN", "program": "our DFT code", "energy_above_hull_meV_per_atom": 41, "magnetic_order": "antiferromagnetic"}, "notes_on_the_results": {"notes": ["Within 1.5 eV of the Fermi level the density of states, per eV and atom and averaged over about 0.1 eV, is highest (1.43) at the lower end of that range. Within 1.5 eV of the Fermi level it is lowest (0.58) at +0.95 eV."]}, "run_times": {"this_property": ["Our DFT code, r²SCAN single point with density of states (22 atoms, 300 k-points, 1,734-point k-mesh for the density of states, spin-polarised): 5.4 min on 16 vCPUs (AMD EPYC)."]}}